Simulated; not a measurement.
{"formula": "C24H26CuO4", "space_group": "P-1", "property": "refractive index and optical absorption", "method": {"name": "r²SCAN+rVV10 by independent particles, moved to HSE06's gap, without excitons, local fields, phonons or spin–orbit coupling", "program": "dft", "known_error": "We have no test on magnets, and in our tests on 54 other crystals with direct gaps over 1.2 eV, it missed the refractive index measured below the gap by 3% on average."}, "notes": ["In a magnet one shift for all transitions is crude, and those within an ion's own shell, which colour many such crystals, are missing. Local fields, which are strong in a molecule or a molecular ion, would lower the index most along its bonds, and can halve the birefringence, though they hardly changed a carbonate's.", "The onsets share the error of HSE06's gap. In our tests on nine magnetic oxides of copper, HSE06's gap was always wider than the measured one, by 1.4 eV on average.", "Coordinates of k are in the reciprocal axes of the conventional cell.", "The remaining notes are on the crystal's structure and ground state.", "r²SCAN binds monovalent Cu in oxides too weakly against divalent Cu and the metal, by about 0.1 eV for each Cu atom in our test against measurement. So it makes Cu₂O unstable against CuO and Cu, though the real one is stable.", "Without a U, the gap in r²SCAN+rVV10 of a compound with moments on an open d shell can be several times too narrow.", "r²SCAN+rVV10 can choose the wrong magnetic order, or give one to a crystal that really has none."], "caution": "The crystal's structure or ground state is in some doubt; see the notes after the results.", "structure": {"cell": {"a": 4.783, "b": 9.755, "c": 11.566, "alpha": 112.25, "beta": 99.4, "gamma": 97.11}, "sites": [["Cu", "1a", 0, 0, 0], ["H", "2i", 0.0433, 0.2993, 0.2823], ["H", "2i", 0.0578, 0.3338, 0.1467], ["H", "2i", 0.0948, 0.8486, 0.2957], ["H", "2i", 0.1663, 0.5871, 0.1925], ["H", "2i", 0.1251, 0.9376, 0.7136], ["H", "2i", 0.22, 0.092, 0.5469], ["H", "2i", 0.1744, 0.7241, 0.0561], ["H", "2i", 0.2068, 0.7715, 0.6081], ["H", "2i", 0.3073, 0.5656, 0.9666], ["H", "2i", 0.4053, 0.5588, 0.6095], ["H", "2i", 0.4645, 0.2967, 0.5002], ["H", "2i", 0.4394, 0.9492, 0.6517], ["H", "2i", 0.48, 0.3013, 0.8806], ["C", "2i", 0.0109, 0.2393, 0.6807], ["C", "2i", 0.0263, 0.6128, 0.2595], ["C", "2i", 0.0786, 0.6651, 0.786], ["C", "2i", 0.1136, 0.5042, 0.7163], ["C", "2i", 0.1877, 0.2064, 0.5937], ["C", "2i", 0.2898, 0.4693, 0.6283], ["C", "2i", 0.3248, 0.3218, 0.5671], ["C", "2i", 0.3034, 0.8817, 0.6857], ["C", "2i", 0.3647, 0.7761, 0.8549], ["C", "2i", 0.3709, 0.685, 0.0321], ["C", "2i", 0.4869, 0.222, 0.0282], ["C", "2i", 0.48, 0.8723, 0.8015], ["O", "2i", 0.2366, 0.1434, 0.9638], ["O", "2i", 0.2726, 0.0385, 0.1538]], "relaxed_in": "r²SCAN+rVV10", "starting_structure": "a measured one from the Crystallography Open Database"}, "values": {"refractive_index_at_long_wavelengths": 1.73, "electronic_permittivity": 2.99, "refractive_index_at_589_nm": 1.76, "refractive_index_at_589_nm_by_polarisation": {"at 28° from a": 1.69, "at 43° from c": 1.73, "at 39° from b": 1.87}, "birefringence_at_long_wavelengths": 0.171, "birefringence_at_589_nm": 0.189, "abbe_number": 28, "onset_of_direct_absorption_at_1_per_μm_eV": 4.45, "onset_above_band_gap_eV": 0.8, "onset_of_direct_absorption_at_10_per_μm_eV": 4.65, "direct_absorption_at_589_nm_per_μm": 0, "efficiency_of_an_ideal_solar_cell_0.5_μm_thick_by_direct_absorption_percent": 0.0}, "ground_state": {"method": "r²SCAN+rVV10", "program": "dft", "energy_above_hull_meV_per_atom": 160, "magnetic_order": "ferromagnetic", "kind_of_order_is_decided_in_this_method": false}, "notes_on_the_results": {"notes": ["Every transition is moved up by 1.63 eV, which makes the least direct gap 3.66 eV, as in HSE06. That is also its band gap, to within 0.02 eV.", "The transition across r²SCAN+rVV10's least direct gap, at the zone-boundary point k = (0, 0, 0.5), is forbidden or nearly so: its Kane energy 2|p|²/m is under 0.01 eV. The first transition at that point whose mean Kane energy is 1 eV or more lies 1.87 eV higher.", "Direct absorption that is under 1 per μm, but can still matter in a thick piece, begins at the least direct gap of 3.66 eV.", "Some polarisation reaches 1 per μm at 4.31 eV, and each has done so by 5.40 eV. But they don't all reach it at once until 5.64 eV.", "Up to 11 eV, the mean ε₂, smoothed by 0.1 eV, has 5 peaks, of which the lowest in energy and the most prominent are 1.5 at 4.8 eV, 2.1 at 5.2 eV, 5.7 at 7.0 eV and 1.3 at 8.4 eV.", "The remaining notes are on the crystal's structure and ground state.", "Its volume ends 8% smaller than in the measured structure from which it began. The calculation leaves out thermal and zero-point expansion.", "The magnetic order is undecided, since the lowest states are too close to rank with confidence."]}, "run_times": {"this_property": ["HSE06 single point with band energies (55 atoms, 20 k-points, bands at 6 k-points, spin-polarised): 46 s on 32 vCPUs (AMD EPYC).", "r²SCAN+rVV10 single point with independent-particle optics (55 atoms, 96 k-points, 48-point k-mesh for the optics, 207 bands, k·p interpolation between the k-points, spin-polarised): 1.9 min on 16 vCPUs (AMD EPYC).", "r²SCAN+rVV10 single point with independent-particle optics (55 atoms, 96 k-points, 1 k-point for the optics, 70 empty bands, spin-polarised): 2.0 min on 16 vCPUs (AMD EPYC).", "Together these used 88 vCPU-minutes."]}}